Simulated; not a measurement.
{"formula": "Ag2Al2Te3Se", "space_group": "C2", "property": "point defect", "of": {"defect": "Mn on Al's site"}, "method": {"name": "HSE06 supercell at one k-point, with the atoms held where r²SCAN+rVV10 left them after a search in PBEsol, and corrected for its size", "program": "VASP 6.6.1, with our DFT code for the band gap and the permittivities, and pydefect 0.10.1 for the correction", "known_error": "Twelve levels of V to Ni in five semiconductors, none an oxide or halide, lay 0.2 eV too near the valence band on average and up to 0.75."}, "notes": ["Charges from +4 to −2 were calculated, in a supercell of 48 atoms whose images lie 11.6 Å apart. There, at one mean-value k-point, away from Γ, VASP relaxed 39 defect structures with PBEsol, and then, with r²SCAN+rVV10, the best at each charge that the defect held. A relaxation stops, often at its first step in the second functional, once it is predicted to gain under 4 meV more in the first or 8 meV in the second, and that gain is counted. One that runs out of steps may have up to 50 meV left. The size correction (after Kumagai and Oba) uses a static permittivity of 9.1 to 9.4 by axis.", "Where Mn has a partly filled d or f shell, its levels are less sure, since its structures and spins come from semilocal functionals, and a hybrid too can misplace such a shell.", "Only the nearest neighbours are listed, so longer bonds may be left out.", "The remaining notes are on the crystal's structure and ground state.", "r²SCAN+rVV10 puts Cu's and Ag's filled d levels too high, so such a compound's gap is typically 0.6 to 1.1 eV too narrow, and can close.", "With spin–orbit coupling a gap in r²SCAN+rVV10 is usually too narrow, so it needn't be nearer the real one than the gap without."], "caution": "Some of these results are doubtful; see the notes after them.", "structure": {"cell": {"a": 13.175, "b": 6.289, "c": 6.218, "beta": 117.11}, "sites": [["Ag", "4c", 0.1188, 0, 0.8582], ["Al", "4c", 0.1205, 0.4774, 0.3822], ["Te", "2a", 0, 0.7102, 0], ["Te", "4c", 0.25, 0.7346, 0.7307], ["Se", "2b", 0, 0.27, 0.5]], "relaxed_in": "r²SCAN+rVV10", "starting_structure": "a calculated one from the Open Quantum Materials Database"}, "values": {"host_band_gap_eV": 2.07, "stable_charges": [0, -1], "transition_levels": [{"charges": "0/-1", "above_valence_band_eV": null, "below_conduction_band_eV": null}]}, "ground_state": {"method": "r²SCAN+rVV10", "program": "our DFT code", "energy_above_hull_meV_per_atom": 15, "magnetic_order": "none"}, "notes_on_the_results": {"notes": ["VASP then ran HSE06 on five of the defect's structures and on the perfect cell, with the atoms held. Those are the states that were stable in r²SCAN or might become so, with any other spin that lay lowest in PBEsol but that neither of the two could hold, and the hybrid hasn't tested any other charge. The valence-band top is the perfect cell's highest level, moved by r²SCAN's step from its k-point to the true top, and the gap of 2.1 eV is HSE06's by our DFT code. These values leave out spin–orbit coupling, which narrows the ground state's gap by 0.13 eV.", "A carrier is widely spread in the hybrid. In so small a cell its exchange with itself and the size correction then make its level too deep, so that isn't settled. In our tests such acceptors came out 0.15 to 0.35 eV deeper than measured.", "As the Fermi level rises through the gap, the defect's charge goes from 0 to −1. (0/−1) isn't settled, and came out 0.28 eV above the valence-band top and 1.78 eV below the conduction-band bottom. No positive state was found to be stable in the gap (though the crossing (+1/0) lies only 0.07 eV inside the valence band).", "Counting from the valence-band top, the study from r²SCAN+rVV10's energies, in the same gap, has (0/−1) at 0.24 eV.", "At a charge of 0, with four unpaired electrons and 88% of the atoms' spin on one Mn, it has 1 Se at 2.47 Å and 3 Te at 2.68 Å, where Al had 1 Se at 2.41 Å and 3 Te at 2.62 Å. At a charge of −1, with five unpaired electrons and 98% of the atoms' spin on one Mn, it has 1 Se at 2.49 Å and 3 Te at 2.70 Å, where Al had 1 Se at 2.41 Å and 3 Te at 2.62 Å.", "In HSE06 some of the charge is in a band at a charge of +4, so that state is left out.", "At a charge of 0 a carrier has a wide orbital, which in so small a cell gains up to 0.10 eV too much by exchange with itself, so it may be bound that much less."]}, "run_times": {"this_property": ["Our DFT code, r²SCAN single point, 2 runs (8 atoms): 12 s (48 k-points) and 15 s (180 k-points) on 4 vCPUs (AMD EPYC).", "Our DFT code, r²SCAN single point with band energies, 3 runs (8 atoms): from 7 s (48 k-points, bands at 5 k-points) to 23 s (75 k-points, bands at 4 k-points) on 4 vCPUs, summing to 46 s.", "Our DFT code, HSE06 single point with band energies (8 atoms, 50 k-points, bands at 3 k-points): 1.7 min on 16 vCPUs (AMD EPYC).", "Our DFT code, r²SCAN DFPT Γ-point phonons, permittivity and Born charges with their ground state (8 atoms, 72 k-points, 6×6×6 k-mesh for the density and further k-points of its own for the field's response): 6 s on one H100 GPU.", "pydefect, finite-size charge corrections, 43 runs: 2 to 3 s each on 4 vCPUs, summing to 1.7 min.", "Its runs, timed or not, include those on the perfect crystal, and the semilocal search for the defect's structures."]}}